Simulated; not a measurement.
{"title": "Diffusion of Re through NbB₂, by Nb vacancies", "series": ["Guests in NbB₂, on the Nb site", "Re in conducting borides, oxides and phosphides, on a metal's site"], "method": "Plane-wave PAW DFT in our DFT code, in a neutral periodic cell of the ideal crystal, of fixed size, at 0 K, with no zero-point energy or spin–orbit coupling. The learned potential PET-OMat-S 1.0 proposed starting structures, and gives none of the values. r²SCAN relaxed them with quicker settings: a 2×2×2 k-mesh, a smearing of 0.2 eV, coarser grids, larger cores for a host's late metals, and plane waves that fade out around 390 eV. r²SCAN's energies are single points at those structures, on a 6×6×5 mesh (interpolated from a coarser one) with that cutoff at 450 eV and a search for lower electronic and magnetic states, and are extrapolated from a smearing of 0.1 eV to none. PBEsol, RPBE and optB86b-vdW gave single points on the coarse mesh, with spin only where r²SCAN has moments and with those structures stretched to each one's own lattice, and take r²SCAN's correction for the mesh.", "search": "The potential found 19 forms and tried 119 paths between them. r²SCAN then made 15 relaxations, screened the saddles that could matter by single points, and made 3 climbing-image elastic bands, from bent starts. No saddle's vibrations were calculated. The search allows one vacancy, within 5.6 Å of the guest, and at most one host atom on a wrong site, so it leaves out clusters of vacancies. This is diffusion through the perfect lattice, while in a real film grain boundaries are often much faster.", "definitions": "The migration barrier is the highest saddle of the lowest path found on which the guest can travel without end, over the defect's lowest form. The pair has to travel as a whole, so the vacancy must also get round the guest, or leave it and come back. A binding energy is positive where the two attract. The activation energies are the highest saddle over the lone guest on its site, with and without the cost of making the vacancy, and hold at low temperature while few guests are paired. But where a vacancy costs less than the binding energy, most guests on these sites are paired in equilibrium, so the one with equilibrium vacancies counts from the pair, and equals the migration barrier. Clusters aren't allowed for. A guest that prefers another sort of site has to pay that difference too. A removed host atom joins its own pure element (body-centred cubic Nb; α-rhombohedral B), so energies for different sites aren't for one equilibrium. A relaxation volume is by how much the defect would swell the crystal at a fixed shape (which the bulk modulus also assumes), and directions are on the conventional cell's three axes.", "known_errors": "Against measurements, the main method's activation energies with equilibrium vacancies, taken at a pure element's chemical potential or midway between the two and not at these records' narrower limits, were 51% off on average (2.25 eV, and at worst 101% too high, for Mo in MoSi₂) for 10 cases in TiC, ZrC, NbC, NiAl, MoSi₂, TiSi₂, CoSi₂ and TiN, and 9 were too high. That misses our mark for the values. The other functionals erred alike. The cell's size and the search's limits explain a part. The rest, which wasn't tested, is probably that real samples are off stoichiometry, and diffuse by clusters of defects or along boundaries. So diffusion in a real film may be many decades faster. The barrier wasn't checked apart from the other terms. In tests, a final mesh 1.6 times as dense moved 9 barriers by 0.01 eV on average (0.4% of their size, and 0.03 eV at most), and 21 vacancies' formation energies by 0.03 eV on average (1.4% of their size, and 0.13 eV at most). Cells of twice the size moved 14 barriers by 0.09 eV on average (3.0% of their size, and 0.39 eV at most), and 12 vacancies' formation energies by 0.07 eV on average (2.3% of their size, and 0.29 eV at most). VASP in our DFT code's place moved 7 barriers by 0.01 eV on average (0.3% of their size, and 0.02 eV at most), and 4 vacancies' formation energies by 0.01 eV on average (0.3% of their size, and 0.02 eV at most). The search can miss a lower path or form. Of 53 routes that a test searched again, twice as hard and with other potentials, 4 ended with a saddle or a resting form over 0.1 eV lower, and 2 with one that much higher, by up to 23% of the barrier. Binding energies are less sure in proportion. The denser mesh moved 7 of them by 0.03 eV on average (9% of their size, and 0.06 eV at most), and the larger cells moved 10 by 0.04 eV (10%, and 0.14 eV at most).", "host": {"name": "NbB₂", "structure": "AlB₂ type", "space_group": "P6/mmm (191)", "r²SCAN lattice constants, Å": [3.102, 3.102, 3.324], "r²SCAN bulk modulus, GPa": 297, "supercell": "192 sites, at least 12.41 Å from their images", "formation energy, eV per atom": {"r²SCAN": -0.75, "PBEsol": -0.79, "RPBE": -0.71, "optB86b-vdW": -0.74}, "r²SCAN mean Bader charges, e": {"Nb": 1.42, "B": -0.71}}, "values": {"migration barrier, eV": {"r²SCAN": 5.03, "PBEsol": 5.42, "RPBE": 4.94, "optB86b-vdW": 5.05}, "vacancy's formation energy, eV": {"against pure Nb": {"r²SCAN": 1.35, "PBEsol": 1.87, "RPBE": 1.36, "optB86b-vdW": 1.57}}, "binding energy of the lowest pair, eV": {"r²SCAN": 0.15, "PBEsol": 0.21, "RPBE": 0.17, "optB86b-vdW": 0.17}, "activation energy at a fixed concentration of vacancies, eV": {"r²SCAN": 4.88, "PBEsol": 5.21, "RPBE": 4.77, "optB86b-vdW": 4.88}, "r²SCAN binding energy of a pair 5.37 Å apart, partly with the quicker settings, eV": -0.03, "the path's highest hop that moves the guest": {"in which": "the guest moves 2.96 Å", "its top over the lowest pair, eV": {"r²SCAN": 4.1, "PBEsol": 4.54, "RPBE": 4.11, "optB86b-vdW": 4.2}}, "directions": "That barrier is for travel within the (0 0 1) plane or any equivalent. A vacancy that goes further than 5.6 Å from the guest wasn't tried, and might open more directions at that barrier.", "migration barrier in all three dimensions (an upper bound), eV": {"r²SCAN": 7.81, "PBEsol": 8.29, "RPBE": 7.54, "optB86b-vdW": 7.88}, "agreement": "r²SCAN, PBEsol, RPBE and optB86b-vdW put the migration barrier from 4.94 to 5.42 eV, a spread of 10% of r²SCAN's value."}, "rates": {"about": "Each is log₁₀ of a rate in s⁻¹, as ν exp(−E/kT) with that functional's energy. ν is 5.3 THz, the frequency in a sine-shaped well of the limiting hop's r²SCAN height, length and mass. That leaves out the entropy and the number of equivalent hops, which can add two or more decades, and an error of 0.1 eV is 0.75 decades at 400 °C.", "one pair's passages over the highest saddle": {"100 °C": {"r²SCAN": -55.2, "PBEsol": -60.5, "RPBE": -53.9, "optB86b-vdW": -55.5}, "400 °C": {"r²SCAN": -24.9, "PBEsol": -27.8, "RPBE": -24.2, "optB86b-vdW": -25.1}, "800 °C": {"r²SCAN": -10.9, "PBEsol": -12.7, "RPBE": -10.5, "optB86b-vdW": -11.0}}}, "the lowest form, in r²SCAN": {"form": "The guest is on a site of Nb, 0.23 Å from its centre. Empty site: Nb (3.0 Å from the guest).", "guest's nearest atoms' distances, Å": {"B": [2.25, 2.26, 2.29, 2.31, 2.34, 2.35, 2.48, 2.49, 2.54, 2.57, 2.61, 2.62]}, "guest's Bader charge, e": 0.59, "guest's Bader volume, Å³": 13.9, "guest's moment, μB": 0.0, "relaxation volume, Å³": -6.3, "atoms around the guest (x y z from it, Å)": "B 0.01 -1.76 1.41; B 1.54 -0.87 1.41; B -1.56 -0.84 1.45; B 1.53 0.95 1.45; B -1.57 0.96 1.45; B -0.02 1.86 1.45; B 0.00 -1.70 -1.80; B 1.51 -0.83 -1.80; B -1.53 -0.82 -1.86; B 1.51 0.94 -1.86; B -1.54 0.95 -1.87; B -0.02 1.83 -1.87; Nb -1.56 -2.62 -0.22; Nb 3.08 0.06 -0.22; Nb -0.02 0.07 3.10; Nb -3.12 0.07 -0.23; Nb 1.53 2.75 -0.23; Nb -1.58 2.77 -0.23"}, "the highest saddle, in r²SCAN": {"on a hop in which": "an atom of Nb moves 3.07 Å", "that atom's nearest atoms' distances, Å": {"B": [2.09, 2.09, 2.3, 2.3, 2.49, 2.49, 2.49, 2.49], "Re": [2.59]}, "guest's nearest atoms' distances, Å": {"B": [2.18, 2.19, 2.3, 2.31, 2.32, 2.33, 2.57, 2.58, 2.6, 2.61], "Nb": [2.59, 2.82, 2.82]}, "guest's Bader charge, e": 0.27, "guest's Bader volume, Å³": 13.8, "guest's moment, μB": 0.0, "relaxation volume, Å³": 2.0, "atoms around the guest (x y z from it, Å)": "B -1.20 0.68 1.69; B -1.20 0.68 -1.70; B 0.37 1.53 1.67; B 0.37 1.53 -1.69; B -1.16 -1.11 1.68; B -1.15 -1.11 -1.69; B 1.92 0.56 1.62; B 1.92 0.56 -1.63; Nb 2.23 -1.31 -0.01; B 0.46 -1.97 1.62; B 0.46 -1.97 -1.64; Nb -1.23 2.53 -0.01; Nb -2.81 -0.22 -0.01; B 1.95 -1.15 2.06; Nb 1.91 2.39 -0.01; B 1.95 -1.15 -2.08; Nb -1.12 -2.87 -0.01; Nb 0.36 -0.23 3.43; Nb 0.36 -0.23 -3.45"}, "path": {"about": "Energies here are r²SCAN's with the quicker settings, over form A, which is the lowest with the final ones. These hops can be repeated without end, and each round advances the guest by 1.55 Å along [1 1 0] on average.", "forms": {"A": {"energy, eV": 0.0, "form": "The guest is on a site of Nb, 0.23 Å from its centre. Empty site: Nb (3.0 Å from the guest)."}}, "hops": [{"from": "A", "to": "A", "in which": "an atom of Nb moves 3.07 Å", "top, eV": 5.03}, {"from": "A", "to": "A", "in which": "the guest moves 2.96 Å", "top, eV": 4.07}]}, "notes_on_the_results": {"doubts": ["In r²SCAN this ideal crystal would gain by forming vacancies at any chemical potentials, so a real one probably differs from it, and nothing is given for an equilibrium."]}, "run_times": ["r²SCAN relaxation of the perfect supercell, in our DFT code (192 atoms): 84 s on 16 vCPUs (AMD EPYC).", "r²SCAN single points at the full cutoff, on the fine mesh with a search for lower electronic states, and on the coarse mesh, in our DFT code, 2 runs (191 to 192 atoms): 807 to 915 s each on 16 vCPUs (AMD EPYC).", "single points in PBEsol, RPBE, optB86b-vdW, in our DFT code, 2 runs (191 to 192 atoms): 172 to 191 s each on 8 vCPUs (AMD EPYC).", "relaxations of a reference crystal or molecule in each functional, in our DFT code, 8 runs (1 to 36 atoms): 4 to 37 s each on 8 vCPUs (AMD EPYC).", "a search for forms and paths with the learned potential PET-OMat-S 1.0, which only proposes structures (191 atoms): 2,129 s on 8 vCPUs (Intel Xeon).", "a stretch of the search for the lowest path, which is many r²SCAN relaxations and elastic bands, in our DFT code (191 atoms): 317 s on one H100.", "r²SCAN single points at the full cutoff, on the fine mesh with a search for lower electronic states, and on the coarse mesh, in our DFT code, 5 runs (191 to 192 atoms): 29 to 34 s each on one H100.", "single points in PBEsol, RPBE, optB86b-vdW, in our DFT code, 2 runs (191 to 192 atoms): 12 to 55 s each on one H100.", "a search for single sites' forms with the learned potential PET-OMat-S 1.0, which only proposes structures, 2 runs (191 to 192 atoms): 92 to 722 s each on 4 vCPUs (AMD EPYC).", "r²SCAN relaxations of one site, in our DFT code, 2 runs (191 to 192 atoms): 99 to 423 s each on 8 vCPUs (AMD EPYC, AMD EPYC 9755)."]}